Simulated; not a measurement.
{"formula": "TaP", "space_group": "I4_1md", "property": "surface energy and work function", "of": {"face": "(1 0 1)", "terminations": ["P, with Ta at 1.06 Å beneath it as cut", "P, with Ta at 0.53 Å beneath it as cut"]}, "method": {"name": "r²SCAN on a slab", "program": "dft", "known_error": "In our r²SCAN tests, work functions were 0.2 eV too low on average and up to 0.7 (37 faces of 16 crystals), and five elements' mean surface energies within 21% of measurement; compounds' are untested."}, "notes": ["The surface stress is rough: in our test on one face of a metal, it went from 0.8 to 1.9 N/m with the mesh and the thickness.", "The cut breaks 25.4 Ta–P (2.52 to 2.53 Å) and 15.2 Ta–Ta (3.30 to 3.32 Å) bonds per nm², for the two new faces together.", "The slab's two sides differ, so its energy and stress are their means, and any pair of numbers is in the order of the terminations.", "The slab is bare and stoichiometric. A learned potential (PET-OMat) chose its cut and starting positions, from which r²SCAN relaxed it, with its middle held. A reconstruction may have been missed, and no other thickness was tried.", "The values leave out spin–orbit coupling."], "caution": "The crystal's structure or ground state is in some doubt; see the notes after the results.", "structure": {"cell": {"a": 3.324, "c": 11.391}, "sites": [["Ta", "4a", 0, 0, 0], ["P", "4a", 0, 0, 0.4168]], "relaxed_in": "r²SCAN", "starting_structure": "a calculated one from the Materials Project", "slab": {"atoms": 20, "thickness_A": 16.0, "surface_cell": {"a": 3.32, "b": 6.16, "gamma": 105.6}}}, "values": {"mean_surface_energy_J_per_m2": 2.78, "work_function_eV": [5.14, 4.64], "mean_tensile_surface_stress_averaged_over_directions_N_per_m": 2.0, "outer_atoms_move_out_from_slab_middle_A": [{"P": 0.07}, {"P": -0.04}]}, "ground_state": {"method": "r²SCAN", "program": "dft", "energy_above_hull_meV_per_atom": 0, "magnetic_order": "none"}, "notes_on_the_results": {"notes": ["Another cut of this face gives 2.61 J/m², as the mean of its two sides.", "The remaining notes are on the crystal's structure and ground state.", "The ground state's bands, in r²SCAN, touch or overlap only slightly, and that functional can close a real gap."]}, "run_times": {"this_property": ["The learned potential PET-OMat, first guess at the structure, which DFT may not use (4 atoms): 12 s on 4 vCPUs (Intel Xeon).", "The learned potential PET-OMat, screening and relaxations of candidate slabs, 4 runs (at most 112 atoms): from 31 s (1 face) to 2.5 min (12 faces) on 16 vCPUs, summing to 4.5 min.", "r²SCAN relaxation in a fixed cell, 3 runs (cell with vacuum): from 53 s (20 atoms, 66 k-points, 6 steps) to 1.9 min (40 atoms, 36 k-points, 7 steps) on 16 vCPUs (AMD EPYC), summing to 4.2 min.", "r²SCAN relaxation in a fixed cell (12 atoms, 121 k-points, cell with vacuum, 5 steps): 33 s on 4 vCPUs (Intel Xeon Platinum 8488C).", "r²SCAN single point, 4 runs: from 30 s (8 atoms, 1,701 k-points) to 2.8 min (40 atoms, 81 k-points, cell with vacuum) on 16 vCPUs (AMD EPYC), summing to 5.2 min.", "r²SCAN single point, 4 runs: from 35 s (12 atoms, 289 k-points, cell with vacuum) to 95 s (4 atoms, 3,094 k-points) on 4 vCPUs, summing to 4.0 min.", "Together these used 4.0 vCPU-hours.", "These runs were for 4 cuts of its faces together."]}}